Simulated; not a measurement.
{"formula": "In3SbTe2", "space_group": "I4/mmm", "property": "electric field gradients and quadrupole couplings", "method": {"name": "r²SCAN+rVV10", "program": "dft", "known_error": "In our tests on 74 crystals, 83 quadrupole couplings of various elements lay typically 10% from the measured ones, and within 25% four times in five, though small ones can be far off."}, "notes": ["The gradients are for atoms at rest. Vzz is the tensor's principal value of largest size. A coupling is the size of eQVzz/h, for the isotope's tabulated quadrupole moment Q (Stone, IAEA, INDC(NDS)-0833, 2021). A site's number counts its element's sites in the structure's order.", "Spin–orbit coupling is left out, which can move the gradients at and beside In, Sb and Te. In our tests it moved some heavy elements' by next to nothing, and Bi's in Bi₂Se₃ by over half."], "caution": "Some of these results are doubtful; see the notes after them.", "structure": {"cell": {"a": 4.33, "c": 18.442}, "sites": [["In", "2a", 0, 0, 0], ["In", "4e", 0, 0, 0.3382], ["Sb", "2b", 0, 0, 0.5], ["Te", "4e", 0, 0, 0.1707]], "relaxed_in": "r²SCAN+rVV10", "starting_structure": "a calculated one from the Alexandria database"}, "values": {"sites": {"In1": {"Vzz_1e21_V_per_m2": 9.69, "asymmetry": 0.0, "isotope": "115In", "quadrupole_coupling_size_MHz": 181, "highest_NQR_line_MHz": 30.2}, "In2": {"Vzz_1e21_V_per_m2": -3.62, "asymmetry": 0.0, "isotope": "115In", "quadrupole_coupling_size_MHz": 67.5, "highest_NQR_line_MHz": 11.3}, "Sb": {"Vzz_1e21_V_per_m2": 6.33, "asymmetry": 0.0, "Vzz_axis": "along c (towards a neighbouring In)", "isotope": "121Sb", "quadrupole_coupling_size_MHz": 83.1, "highest_NQR_line_MHz": 24.9}, "Te": {"Vzz_1e21_V_per_m2": -3.39, "asymmetry": 0.0}}}, "ground_state": {"method": "r²SCAN+rVV10", "program": "dft", "energy_above_hull_meV_per_atom": 51, "magnetic_order": "none"}, "notes_on_the_results": {"notes": ["At Sb, a coarser mesh of k-points changes the gradient by 5%.", "By Löwdin's projections, Sb's p orbital along the axis of Vzz holds 1.12 electrons, and the two across it 1.16 each on average. These counts move charge from anions to cations, so they compare only between sites with like neighbours, and to about 0.03 electron. In our tests an imbalance of under 0.2 electron followed the gradient poorly.", "At In1, In2 and Te, a coarser mesh of k-points may change the gradient by up to a quarter, or by 0.04 × 10²¹ V/m² where it is small.", "The remaining notes are on the crystal's structure and ground state.", "Another structure of this formula, one from the Materials Project in space group Immm, lies 7 meV per atom below the crystal."]}, "run_times": {"this_property": ["r²SCAN+rVV10 single point with electric field gradients (6 atoms, 2,352 k-points): 11 s on 16 vCPUs (AMD EPYC).", "r²SCAN+rVV10 single point with electric field gradients (6 atoms, 1,125 k-points): 22 s on 4 vCPUs (AMD EPYC).", "r²SCAN+rVV10 single point (6 atoms, 512 k-points): 18 s on 4 vCPUs (AMD EPYC).", "Together these used 5.6 vCPU-minutes."]}}